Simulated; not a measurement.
{"formula": "Au5InSi", "space_group": "P4/mmm", "property": "orbital make-up of the electronic states", "method": {"name": "r²SCAN, with Löwdin's projections of the states", "program": "our DFT code", "known_error": "In our tests on 61 crystals, our DFT code and VASP agreed within 0.05 eV on a centre and 1 point on a share nine times in ten, but another choice of orbitals often changes a share by 10 to 60% of itself, and typically moves a centre by 0.1 eV, or by 0.3 for an early metal's d and 0.7 for a metal's p."}, "notes": ["Our DFT code projects the states on free atoms' orbitals, made orthogonal by Löwdin's method, and our own script averages over energy, so counts and shares are approximate.", "A shell's centre is the mean energy of the middle 80% of its filled states, over all its element's atoms, and its marks are the means around their 10% and 90% points. Its count includes its share of the bonds, so a formally empty shell has one too.", "Energies are from the Fermi level, and states are counted down to −12 eV, or −17 for In 5s, In 5p and Si 3p. A shell may have gaps between its marks, so its centre is a mean and needn't be a level. Weight in a distant band can pull a mark far out, and the centre too.", "Densities of states are of both spins, and are converged to about 5%, except beside narrow peaks and in dips. Those at the Fermi level are averaged over about 0.1 eV, so beside a steep edge they take in its tail.", "The rest of the states lies in shells that aren't named, such as most elements' outer s, or in no orbital, as between the atoms. Most metals' empty p shells aren't projected on, so their neighbours' counts and shares take in part of that weight.", "These states are calculated without spin–orbit coupling, which would split Au 5d and In 5p."], "structure": {"cell": {"a": 4.277, "c": 6.937}, "sites": [["Au", "1a", 0, 0, 0], ["Au", "4i", 0, 0.5, 0.2933], ["In", "1c", 0.5, 0.5, 0], ["Si", "1b", 0, 0, 0.5]], "relaxed_in": "r²SCAN", "starting_structure": "a calculated one from the Alexandria database"}, "values": {"filled_shells": {"Au 5d": {"electrons_per_atom": 9.7, "centre_eV": -5.03, "lower_mark_eV": -6.8, "upper_mark_eV": -3.3}, "In 5s": {"electrons_per_atom": 1.4, "centre_eV": -6.29, "lower_mark_eV": -9.0, "upper_mark_eV": -1.1}, "In 5p": {"electrons_per_atom": 2.5, "centre_eV": -4.1, "lower_mark_eV": -7.7, "upper_mark_eV": -0.5}, "Si 3p": {"electrons_per_atom": 3.1, "centre_eV": -4.9, "lower_mark_eV": -7.8, "upper_mark_eV": -0.9}}, "states_at_the_fermi_level_per_eV_per_atom": 0.29, "mean_states_per_eV_per_atom_in_ranges_from_the_fermi_level": {"−1.5 to 0 eV": 0.32, "−0.3 to 0 eV": 0.29, "0 to 0.3 eV": 0.3, "0 to 1.5 eV": 0.3}, "shares_at_the_fermi_level_percent": {"Au 5d": 24, "In 5p": 21, "Si 3p": 17, "In 5s": 7, "the rest": 31}, "states_at_the_fermi_level_per_eV_per_atom_of_its_element": {"Au 5d": 0.099, "In 5s": 0.15, "In 5p": 0.44, "Si 3p": 0.35}}, "ground_state": {"method": "r²SCAN", "program": "our DFT code", "energy_above_hull_meV_per_atom": 27, "magnetic_order": "none"}, "notes_on_the_results": {"notes": ["Within 1.5 eV of the Fermi level the density of states, per eV and atom and averaged over about 0.1 eV, is highest (0.35) at −1.00 eV. Within 1.5 eV of the Fermi level it is lowest (0.27) at +0.85 eV."]}, "run_times": {"this_property": ["Our DFT code, r²SCAN single point with density of states (7 atoms, 320 k-points, 2,250-point k-mesh for the density of states): 33 s on 4 vCPUs (AMD EPYC)."]}}